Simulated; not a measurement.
{"formula": "PbGa2UI8", "space_group": "P2/m", "property": "altermagnetism and spin splitting", "method": {"name": "r²SCAN+U (U = 1 eV on uranium)", "program": "dft", "known_error": "Its classing of a given order agreed with a second analysis for all 137 antiferromagnets in our tests, so it is as sure as the calculated order and structure."}, "notes": ["These values belong to the calculated collinear order, which may well not be the real one, and another order would have others.", "The values leave out spin–orbit coupling.", "The remaining notes are on the crystal's structure and ground state.", "The moments on uranium are the spins alone, without the orbital moment, which opposes the spin and is usually as large or larger. The real moments on uranium, and their order, may be quite different, or they may vanish.", "In our tests on UO₂, CeO₂ and CeF₃, the gap in r²SCAN+U was about 1 to 3 eV too narrow (against the measured gaps in Chen and Kaltsoyannis, J. Phys. Chem. C 126, 11426, 2022; Lukens et al., Chemical Science, 2023; and Itoh et al., Journal of Luminescence, 2009).", "r²SCAN+U can choose the wrong magnetic order, or give one to a crystal that really has none."], "caution": "The crystal's structure or ground state is in some doubt; see the notes after the results.", "structure": {"cell": {"a": 7.315, "b": 9.292, "c": 7.812, "beta": 91.46}, "sites": [["Pb", "1a", 0, 0, 0], ["Ga", "2l", 0.5, 0.2349, 0.5], ["U", "1b", 0, 0.5, 0], ["I", "2m", 0.2591, 0, 0.3409], ["I", "2n", 0.23, 0.5, 0.3181], ["I", "4o", 0.241, 0.2626, 0.8495]], "relaxed_in": "r²SCAN+U (U = 1 eV on uranium)", "starting_structure": "a calculated one from the Alexandria database"}, "values": {"is_altermagnet": false, "largest_spin_moment_within_a_sphere_μB": 2.14}, "ground_state": {"method": "r²SCAN+U", "program": "dft", "energy_above_hull_meV_per_atom": 120, "magnetic_order": "antiferromagnetic", "kind_of_order_is_decided_in_this_method": false}, "notes_on_the_results": {"notes": ["In the calculated order, spins are opposed in all of the U–U pairs at 7.31 Å and in all at 7.81 Å. The real crystal's pattern can be another.", "It isn't an altermagnet, since a translation takes one spin's atoms to the other's, which makes the two spins' bands the same at every k-point. None of the orders that were searched is one.", "The remaining notes are on the crystal's structure and ground state.", "The magnetic order is undecided, since the lowest states are too close to rank with confidence. The spins lie 7.3 Å or more apart and hardly couple, so they would be paramagnetic at all but the lowest temperatures.", "The gap depends on the order: in r²SCAN+U and on the same k-points, another state, with a net moment of 2.0 μB per formula unit, has a gap that is 0.06 eV narrower.", "An order of the f orbitals shifts atoms by up to 0.02 Å, which is averaged out in the structure that is given.", "The ground state's band edges weren't searched for again with spin–orbit coupling, so its gap with that may be too wide."]}}